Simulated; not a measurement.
{"formula": "Tl3UGe2Se6", "space_group": "C2/m", "property": "altermagnetism and spin splitting", "method": {"name": "r²SCAN+rVV10", "program": "dft", "known_error": "Its classing of a given order agreed with a second analysis for all 137 antiferromagnets in our tests, so it is as sure as the calculated order and structure."}, "notes": ["The values leave out spin–orbit coupling.", "The remaining notes are on the crystal's structure and ground state.", "A partly filled 5f shell has several states in r²SCAN, and a calculation can end in one that is up to 0.1 eV per atom above the lowest, with another gap and another ranking of the magnetic orders.", "The moments on uranium are the spins alone, without the orbital moment, which opposes the spin and is usually as large or larger. The real moments on uranium, and their order, may be quite different, or they may vanish.", "r²SCAN puts the filled 5f levels of uranium too high and the empty ones too low, so the real gap may be much wider than r²SCAN's.", "r²SCAN+rVV10 can choose the wrong magnetic order, or give one to a crystal that really has none."], "values": {"is_altermagnet": false, "largest_spin_moment_within_a_sphere_μB": 1.38}, "structure": {"cell": {"a": 7.117, "b": 12.301, "c": 7.85, "beta": 107.43}, "sites": [["Tl", "2a", 0, 0, 0], ["Tl", "4g", 0, 0.3309, 0], ["U", "2d", 0, 0.5, 0.5], ["Ge", "4h", 0, 0.1675, 0.5], ["Se", "4i", 0.2429, 0, 0.7033], ["Se", "8j", 0.2284, 0.3367, 0.6981]], "relaxed_in": "r²SCAN+rVV10", "starting_structure": "a calculated one from the Alexandria database"}, "ground_state": {"method": "r²SCAN+rVV10", "program": "dft", "energy_above_hull_meV_per_atom": 29, "magnetic_order": "antiferromagnetic"}, "notes_on_the_results": {"notes": ["In the calculated order, spins are parallel out to 7.11 Å, and opposed in all of the U–U pairs at 7.85 Å and in all at 8.88 Å. The real crystal's pattern can be another.", "It isn't an altermagnet, since a translation takes one spin's atoms to the other's, which makes the two spins' bands the same at every k-point. None of the orders that were searched is one."]}}